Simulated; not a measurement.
{"formula": "Cu2HgSiSe3S", "space_group": "Cm", "property": "refractive index and optical absorption", "method": {"name": "r²SCAN by independent particles, moved to HSE06's gap, without excitons, local fields, phonons or spin–orbit coupling", "program": "dft", "known_error": "In our tests on 54 crystals with direct gaps over 1.2 eV, it missed the refractive index measured below the gap by 3% on average, while Abbe numbers were about a quarter too high, and absorption near the edge was often only half the measured."}, "notes": ["The onsets share the error of HSE06's gap. In our tests on 80 compounds of Cu or Ag, HSE06 missed the measured gap by 0.35 eV on average, and was usually too narrow.", "The remaining notes are on the crystal's structure and ground state.", "The ground state's two gaps alone don't show whether spin–orbit coupling has inverted the bands.", "r²SCAN puts Cu's and Ag's filled d levels too high, so such a compound's gap is typically 0.6 to 1.1 eV too narrow, and can close."], "caution": "Some of these results are doubtful; see the notes after them.", "values": {"refractive_index_at_long_wavelengths": 2.97, "electronic_permittivity": 8.79, "refractive_index_at_589_nm": 3.21, "refractive_index_at_589_nm_by_polarisation": {"nearly perpendicular to the bc plane": 3.13, "at 10° from c": 3.19, "along b": 3.32}, "birefringence_at_long_wavelengths": 0.123, "birefringence_at_589_nm": 0.186, "abbe_number": null, "onset_of_direct_absorption_at_1_per_μm_eV": 1.11, "onset_above_band_gap_eV": 0.03, "onset_of_direct_absorption_at_10_per_μm_eV": 2.09, "direct_absorption_at_589_nm_per_μm": 10, "efficiency_of_an_ideal_solar_cell_0.5_μm_thick_by_direct_absorption_percent": 31.2}, "structure": {"cell": {"a": 8.024, "b": 8.051, "c": 6.667, "beta": 126.48}, "sites": [["Cu", "4b", 0, 0.2352, 0], ["Hg", "2a", 0.4994, 0, 0.4876], ["Si", "2a", 1.0001, 0, 0.4773], ["Se", "2a", 0.6431, 0, 0.2123], ["Se", "4b", 0.1288, 0.2204, 0.7509], ["S", "2a", 0.0904, 0, 0.2307]], "relaxed_in": "r²SCAN", "starting_structure": "a calculated one from the Open Quantum Materials Database"}, "ground_state": {"method": "r²SCAN", "program": "dft", "energy_above_hull_meV_per_atom": 11, "magnetic_order": "none"}, "notes_on_the_results": {"notes": ["Every transition is moved up by 0.71 eV, which makes the least direct gap 1.08 eV, as in HSE06. That is also its band gap.", "The transition across r²SCAN's least direct gap, at Γ, is allowed: its Kane energy 2|p|²/m is 2.4 eV, as a mean over polarisations. That is summed over the 2 transitions within about 0.03 eV of the lowest. Another strong transition lies only 0.10 eV higher, and isn't counted.", "Some polarisation reaches 1 per μm at 1.08 eV, and at 1.19 eV all of them do, a spread of 0.10 eV.", "Up to 8 eV, the mean ε₂, smoothed, has peaks of 5.4 at 2.6 eV, 11 at 4.7 eV and 7.7 at 7.1 eV.", "Light of 589 nm lies above the direct gap, so the index there is the real part of a complex one, which we haven't tested and which can change fast with the wavelength. The mean index rises by 0.0219 from 656 to 486 nm, for an Abbe number of 100.9, which doesn't count, since the crystal absorbs at or near those wavelengths.", "Sunlight (AM1.5G) offers 44.7 mA/cm² above the band gap of 1.08 eV, of which a film 500 nm thick on a mirror, with no reflection at its front, absorbs 43.3. With only the radiative loss of a perfect absorber with that gap, a film's efficiency would be 31.2%. That is as uncertain as the absorption near the edge.", "The shift exceeds the gap that it corrects, so the strength of the absorption near the edge is uncertain. If p, d or f levels of Hg form a band edge, spin–orbit coupling mixes them, which can shrink the spread between polarisations."]}, "run_times": {"this_property": ["HSE06 single point with band energies (8 atoms, 100 k-points, bands at 3 k-points): 89 s on 16 vCPUs (Intel Xeon).", "r²SCAN single point with independent-particle optics, 2 runs (8 atoms, 200 k-points): 42 s (1 k-point for the optics, 11 empty bands) and 22 min (34 empty bands) on 4 vCPUs (Intel Xeon).", "Together these used 1.9 vCPU-hours."]}}